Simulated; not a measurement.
{"formula": "YInTeSe", "space_group": "R3m", "property": "piezoelectric response", "method": {"name": "r²SCAN+rVV10, from the Berry phases and stresses of strained cells, the Born charges and the vibrations at Γ, at 0 K, with the response to a field in r²SCAN", "program": "dft", "known_error": "In our tests of r²SCAN on three crystals like wurtzite, d₃₃ was 2 to 20% from the measured one, and a soft crystal's coefficients, or those whose electrons' and atoms' parts largely cancel, can be much further off."}, "notes": ["The coefficients are the independent ones of one domain, in Voigt's notation, with x along a and y in the plane of a and b. e is for a held strain, and d for a free crystal. Both change sign in the inverted crystal.", "The values leave out spin–orbit coupling.", "The remaining notes are on the crystal's structure and ground state.", "Without spin–orbit coupling, a narrow gap in r²SCAN+rVV10 of a compound of Sb, Te, Hg or Tl can be too wide as well as too narrow."], "values": {"largest_longitudinal_e_C_per_m2": 0.98, "largest_longitudinal_d_pC_per_N": 17.1, "largest_shear_d_pC_per_N": 26.5, "size_of_hydrostatic_d_pC_per_N": 30.2, "largest_longitudinal_g_mV_m_per_N": 71.8, "largest_thickness_coupling_k2_percent": 7.2, "largest_shear_thickness_coupling_k2_percent": 5.0, "largest_clamped_film_e31f_C_per_m2": 0.65, "largest_harvesting_figure_GPa": 1.4, "e_C_per_m2": {"e15": 0.38, "e22": -0.02, "e31": 1.0, "e33": 0.91}, "d_pC_per_N": {"d15": 26.2, "d22": -1.7, "d31": 10.0, "d33": 10.1}, "elastic_constants_GPa": {"C11": 59.6, "C12": 20.4, "C13": 20.1, "C33": 50.0, "C44": 14.6, "C14": -1.8}}, "structure": {"cell": {"a": 4.239, "c": 23.971}, "sites": [["Y", "3a", 0, 0, 0], ["In", "3a", 0, 0, 0.1639], ["Te", "3a", 0, 0, 0.5862], ["Se", "3a", 0, 0, 0.3932]], "relaxed_in": "r²SCAN+rVV10", "starting_structure": "a calculated one from the Alexandria database"}, "ground_state": {"method": "r²SCAN+rVV10", "program": "dft", "energy_above_hull_meV_per_atom": 79, "magnetic_order": "none"}, "notes_on_the_results": {"notes": ["The longitudinal e is largest in size along (x, y, z) = (0.00, −0.57, 0.82), at +0.98 C/m². Of that, −0.11 comes from the electrons with the atoms held, and +1.09 from the atoms' shifts, to which the vibration at 75 cm⁻¹ (65% In, 22% Se and 12% Te, by kinetic energy) gives +0.95.", "A plate's most nearly longitudinal thickness vibration has a coupling k² of up to 7.2%, with the plate's normal along (x, y, z) = (0.00, −0.64, 0.77). Along it, the static permittivity with the cell held is 27.5, and the stiffness against stretching is 50 GPa. A shear thickness vibration's k² is up to 5.0%, with the normal along (x, y, z) = (0.00, −1.00, 0.01). Its motion is along (x, y, z) = (0.00, −0.03, 1.00), with an e of 0.38 C/m² in size and a stiffness at zero field of 14.5 GPa. The static permittivity along that normal is 20.9.", "In a film that its substrate holds in the plane, the transverse coefficient e₃₁,f, which is the charge on its faces for a stretch in the plane, is up to 0.65 C/m² in size, with the film's normal along (x, y, z) = (0.00, 0.10, 1.00). With that normal, e₃₁,f is +0.65 C/m² for a stretch along (x, y, z) = (1.00, 0.00, 0.00), against +0.61 for one across that. Of the +0.65, +0.08 comes from the electrons with the atoms held, and +0.57 from the atoms' shifts, to which the vibration at 75 cm⁻¹ (65% In, 22% Se and 12% Te, by kinetic energy) gives +0.36. The harvesting figure e₃₁,f²/ε is up to 1.4 GPa, with the normal along (x, y, z) = (0.00, 0.11, 0.99), where the film's relative permittivity is 33.9.", "In size, the largest longitudinal d is 17.1 pC/N, along (x, y, z) = (0.00, −0.75, 0.66). The largest voltage coefficient g of a plate with electrodes on its faces, which is d over the free crystal's permittivity, both along its normal, is 71.8 mV m/N, along (x, y, z) = (0.00, −0.83, 0.56). The largest shear coefficient of any cut is 26.5 pC/N in size, with the field along a, and the shear in a plane that contains the field. The hydrostatic coefficient, which is the polarisation that an equal pressure on all sides gives, is 30.2 pC/N in size. For a field along the polar axis, in whichever sense gives the larger result, the least of the three principal strain coefficients is 10.0 pC/N, so the crystal swells in every direction."]}, "run_times": {"this_property": ["r²SCAN+rVV10 finite-difference Γ-point phonons with their ground state (4 atoms, 196 k-points): 21 s on 16 vCPUs (Intel Xeon).", "r²SCAN DFPT permittivity and Born charges with their ground state (4 atoms, 196 k-points, further k-points of its own for the field's response): 51 s on 4 vCPUs (AMD EPYC).", "r²SCAN+rVV10 single point with Berry-phase polarisation, 5 runs (4 atoms, 8×8×8 k-mesh): 20 to 37 s each on 4 vCPUs (Intel Xeon), summing to 2.8 min.", "Together these used 20 vCPU-minutes."]}}